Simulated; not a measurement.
{"formula": "Mg2TaNi3Bi3", "space_group": "Cc", "property": "refractive index and optical absorption", "method": {"name": "r²SCAN by independent particles, moved to HSE06's gap, without excitons, local fields, phonons or spin–orbit coupling", "program": "dft", "known_error": "In our tests on 54 crystals with direct gaps over 1.2 eV, it missed the refractive index measured below the gap by 3% on average, while Abbe numbers were about a quarter too high, and absorption near the edge was often only half the measured."}, "notes": ["If p, d or f levels of Bi form a band edge, spin–orbit coupling mixes them, which can brighten a weak or forbidden transition, though not one that parity forbids.", "The onsets share the error of HSE06's gap. In our tests on eight compounds of Cr, Fe, Co or Ni without moments, HSE06's gap was always wider than the measured one, by 0.5 to 2.3 eV, about as much as it lay above plain r²SCAN's.", "Coordinates of k are in the reciprocal axes of the conventional cell.", "The remaining notes are on the crystal's structure and ground state.", "Without spin–orbit coupling, the gap in r²SCAN of a compound of Pb, Bi or Po can be far wider than the real one, as it is in PbTe and Bi₂Te₃."], "caution": "The crystal's structure or ground state is in some doubt; see the notes after the results.", "structure": {"cell": {"a": 7.55, "b": 13.057, "c": 7.527, "beta": 109.44}, "sites": [["Mg", "4a", 0, 0.0835, 0], ["Mg", "4a", 0.0088, 0.2519, 0.5007], ["Ta", "4a", 0.0096, 0.4179, 0.0068], ["Ni", "4a", 0.3593, 0.4164, 0.1212], ["Ni", "4a", 0.3896, 0.2378, 0.621], ["Ni", "4a", 0.3951, 0.0735, 0.142], ["Bi", "4a", 0.2473, 0.0837, 0.7575], ["Bi", "4a", 0.2588, 0.246, 0.2505], ["Bi", "4a", 0.2628, 0.4115, 0.7505]], "relaxed_in": "r²SCAN", "starting_structure": "a calculated one from the Open Quantum Materials Database"}, "values": {"refractive_index_at_long_wavelengths": 5.28, "electronic_permittivity": 27.9, "refractive_index_at_589_nm": 4.33, "refractive_index_at_589_nm_by_polarisation": {"along b": 4.34, "nearly perpendicular to the ab plane": 4.46, "at 8° from a": 4.21}, "birefringence_at_long_wavelengths": 0.106, "birefringence_at_589_nm": 0.249, "abbe_number": null, "onset_of_direct_absorption_at_1_per_μm_eV": 0.6, "onset_above_band_gap_eV": 0.18, "onset_of_direct_absorption_at_10_per_μm_eV": 0.74, "direct_absorption_at_589_nm_per_μm": 50, "efficiency_of_an_ideal_solar_cell_0.5_μm_thick_by_direct_absorption_percent": 9.6}, "ground_state": {"method": "r²SCAN", "program": "dft", "energy_above_hull_meV_per_atom": 95, "magnetic_order": "none"}, "notes_on_the_results": {"notes": ["Every transition is moved up by 0.15 eV, which makes the least direct gap 0.60 eV, as in HSE06. The band gap in HSE06 is 0.42 eV, and without phonons nothing is absorbed between the two.", "The transition across r²SCAN's least direct gap, at a point near k = (0, 0.1, 0.13), is weak: its Kane energy 2|p|²/m is 0.70 eV, as a mean over polarisations. The first transition at that point whose mean Kane energy is 1 eV or more lies 1.29 eV higher.", "The polarisations' onsets lie close together: their spread, from where one reaches 1 per μm to where all do, is 0.02 eV.", "Up to 8 eV, the mean ε₂, smoothed by 0.1 eV, has peaks of 19 at 0.9 eV and 20 at 2.0 eV.", "Light of 589 nm lies above the direct gap, so the index there is the real part of a complex one, which we haven't tested and which can change fast with the wavelength. The mean index doesn't rise from 656 nm to 486, where it is 4.61 and 4.03, so it has no Abbe number.", "Sunlight (AM1.5G) offers 66.8 mA/cm² above the band gap of 0.42 eV, of which a film 500 nm thick on a mirror, with no reflection at its front, absorbs 62.2 by direct transitions. With only the radiative loss of a perfect absorber with that gap, a film's efficiency would be 9.6%.", "The remaining notes are on the crystal's structure and ground state.", "The ground state's band edges weren't searched for again with spin–orbit coupling, so its gap with that may be too wide."]}, "run_times": {"this_property": ["HSE06 single point with band energies, 2 runs (18 atoms, 36 k-points): 2.1 min (bands at 5 k-points) and 2.6 min (bands at 7 k-points) on 16 vCPUs (Intel Xeon).", "r²SCAN single point with independent-particle optics (18 atoms, 96 k-points, 24-point k-mesh for the optics, 240 bands, k·p interpolation between the k-points): 59 s on 16 vCPUs (Intel Xeon).", "r²SCAN single point with independent-particle optics (18 atoms, 96 k-points, 1 k-point for the optics, 62 empty bands): 2.1 min on 16 vCPUs (Intel Xeon).", "Together these used 2.1 vCPU-hours."]}}